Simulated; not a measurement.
{"formula": "Na2CrSbTe4", "space_group": "P2/m", "property": "effective masses", "method": {"name": "r²SCAN+rVV10 without spin–orbit coupling or phonons, as the bare bands' conductivity masses, averaged over each edge's carriers at 300 K", "program": "The DFT code and BoltzTraP2 26.3.1", "known_error": "Our tests don't cover masses that fail their checks, or that are from a gap under 0.1 eV."}, "notes": ["The remaining notes are on the crystal's structure and ground state.", "r²SCAN+rVV10 can choose the wrong magnetic order, or give one to a crystal that really has none."], "caution": "Some of these results are doubtful; see the notes after them.", "structure": {"cell": {"a": 7.307, "b": 4.209, "c": 7.822, "beta": 107.98}, "sites": [["Na", "1a", 0, 0, 0], ["Na", "1e", 0.5, 0.5, 0], ["Cr", "1f", 0, 0.5, 0.5], ["Sb", "1g", 0.5, 0, 0.5], ["Te", "2m", 0.2149, 0, 0.71], ["Te", "2n", 0.2355, 0.5, 0.2759]], "relaxed_in": "r²SCAN+rVV10", "starting_structure": "a calculated one from the Alexandria database"}, "values": {"electron_mass_mₑ": null, "hole_mass_mₑ": null}, "ground_state": {"method": "r²SCAN+rVV10", "program": "dft", "energy_above_hull_meV_per_atom": 37, "magnetic_order": "ferromagnetic", "kind_of_order_is_decided_in_this_method": false}, "notes_on_the_results": {"notes": ["Carrier masses, by BoltzTraP2 on the DFT code's bands in r²SCAN+rVV10 without spin–orbit coupling, whose gap is 0.06 eV. They are averaged over the carriers in all of a band edge's valleys at 300 K, with one relaxation time. Below, k is in the reciprocal axes of the conventional cell. The figures in these notes are only a guide, and aren't given as values.", "Electrons, whose edge lies at the zone-boundary point k = (0.5, 0, −0.5): 0.35 mₑ at 5° from the normal to the bc plane, 0.39 along b and 0.48 at 5° from c, with a harmonic mean of 0.40. Their density-of-states mass, that of one band with both spins which would hold as many carriers as all their valleys do, is 0.25 mₑ. At the edge's own wavevector, the next band of its spin lies 1.00 eV higher. Among the states within 0.1 eV of the edge, that vertical distance falls to about 0.69 eV. The other spin's edge lies about 1.13 eV higher.", "Holes, whose edge lies at a point near k = (0.5, 0.1, 0): 0.42 mₑ along b, 0.62 at 13° from the normal to the bc plane and 2.90 at 13° from c, with a harmonic mean of 0.69. Their density-of-states mass, that of one band with both spins which would hold as many carriers as all their valleys do, is 1.28 mₑ. At the edge's own wavevector, the next band of its spin lies 0.88 eV lower. Among the states within 0.1 eV of the edge, that vertical distance falls to about 0.47 eV. The other spin's edge lies about 0.11 eV lower.", "With a gap under 0.1 eV the masses are unsure, since a slight error in the levels could close it, or change a light mass greatly.", "The remaining notes are on the crystal's structure and ground state.", "The magnetic order is undecided, since the lowest states are too close to rank with confidence.", "The gap depends on the order: in r²SCAN+rVV10 and on the same k-points, another state, with opposed spins and no net moment, has a gap of 0.39 eV.", "Calculated moments can open a gap as narrow as this crystal's in one that is really a metal, as r²SCAN's do in TaSe₂, though a real gap may also be wider."]}, "run_times": {"this_property": ["r²SCAN+rVV10 single point with band energies, 6 runs (8 atoms, 432 k-points, spin-polarised): from 22 s (bands at 72 k-points) to 53 s (bands at 320 k-points) on 16 vCPUs (Intel Xeon), summing to 3.6 min.", "BoltzTraP2, band interpolation and Boltzmann transport (8 atoms, 3 bands, 567 irreducible k-points): 8 s on 4 vCPUs (AMD EPYC).", "Together these used 58 vCPU-minutes."]}}